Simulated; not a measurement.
{"formula": "NaSb", "space_group": "P2_1/c", "property": "refractive index and optical absorption", "method": {"name": "r²SCAN+rVV10 by independent particles, moved to HSE06's gap, without excitons, local fields, phonons or spin–orbit coupling", "program": "our DFT code", "known_error": "In our tests on 54 crystals with direct gaps over 1.2 eV, it missed the refractive index measured below the gap by 3% on average, while Abbe numbers were about a quarter too high, and absorption near the edge was often only half the measured."}, "notes": ["If p, d or f levels of Sb form a band edge, spin–orbit coupling mixes them, which can brighten a weak or forbidden transition, though not one that parity forbids, and can shrink the spread between polarisations.", "Coordinates of k are in the reciprocal axes of the conventional cell.", "The remaining notes are on the crystal's structure and ground state.", "Without spin–orbit coupling, a narrow gap in r²SCAN+rVV10 of a compound of Sb, Te, Hg or Tl can be too wide as well as too narrow."], "caution": "The crystal's structure or ground state is in some doubt; see the notes after the results.", "values": {"refractive_index_at_long_wavelengths": 3.33, "electronic_permittivity": 11.1, "refractive_index_at_589_nm": 3.94, "refractive_index_at_589_nm_by_polarisation": {"at 5° from a": 3.88, "along b": 3.91, "nearly perpendicular to the ab plane": 4.02}, "birefringence_at_long_wavelengths": 0.208, "birefringence_at_589_nm": 0.145, "abbe_number": null, "onset_of_direct_absorption_at_1_per_μm_eV": 1.14, "onset_above_band_gap_eV": 0.24, "onset_of_direct_absorption_at_10_per_μm_eV": 1.46, "direct_absorption_at_589_nm_per_μm": 24, "efficiency_of_an_ideal_solar_cell_0.5_μm_thick_by_direct_absorption_percent": 23.9}, "structure": {"cell": {"a": 6.731, "b": 6.299, "c": 12.37, "beta": 117.12}, "sites": [["Na", "4e", 0.23, 0.0999, 0.3263], ["Na", "4e", 0.233, 0.6625, 0.5404], ["Sb", "4e", 0.2911, 0.1617, 0.6036], ["Sb", "4e", 0.3049, 0.598, 0.2966]], "relaxed_in": "r²SCAN+rVV10", "starting_structure": "a measured one from the Crystallography Open Database"}, "ground_state": {"method": "r²SCAN+rVV10", "program": "our DFT code", "energy_above_hull_meV_per_atom": 0, "magnetic_order": "none"}, "notes_on_the_results": {"notes": ["Every transition is moved up by 0.23 eV, which makes the least direct gap 1.11 eV, as in HSE06. The band gap in HSE06 is 0.90 eV, and without phonons nothing is absorbed between the two.", "The transition across r²SCAN+rVV10's least direct gap, at a point near k = (0.25, 0, 0.04), is weak: its Kane energy 2|p|²/m is 0.99 eV, as a mean over polarisations. The first transition at that point whose mean Kane energy is 1 eV or more lies 0.83 eV higher.", "Some polarisation reaches 1 per μm at 1.11 eV, and at 1.30 eV all of them do, a spread of 0.19 eV. The first polarisation lies nearly perpendicular to the bc plane and the last at 6° from c, 89° apart.", "Up to 8 eV, the mean ε₂, smoothed, has peaks of 15 at 2.9 eV and 11 at 4.9 eV.", "Light of 589 nm lies above the direct gap, so the index there is the real part of a complex one, which we haven't tested and which can change fast with the wavelength. The mean index doesn't rise from 656 nm to 486, where it is 3.88 and 3.57, so it has no Abbe number.", "Sunlight (AM1.5G) offers 52.1 mA/cm² above the band gap of 0.90 eV, of which a film 500 nm thick on a mirror, with no reflection at its front, absorbs 42.4 by direct transitions. With only the radiative loss of a perfect absorber with that gap, a film's efficiency would be 23.9%.", "The onsets share the error of HSE06's gap. In our tests on 27 semiconductors to which it gave under 1 eV, HSE06 missed the measured gap by 0.2 eV on average.", "The remaining notes are on the crystal's structure and ground state.", "Only estimates put some other structures of this formula higher, so one may still be lower. They rest partly on a stored DFT result in ABINIT's r²SCAN, shifted by a fit to the scale of our DFT code's r²SCAN+rVV10, and partly on a structure that a learned potential relaxed, and DFT didn't."]}, "run_times": {"this_property": ["Our DFT code, HSE06 single point with band energies (16 atoms, 36 k-points, bands at 8 k-points): 29 s on 32 vCPUs (AMD EPYC).", "Our DFT code, r²SCAN+rVV10 single point with independent-particle optics, 2 runs (16 atoms, 72 k-points): 13 s (1 k-point for the optics, 26 empty bands) and 9.9 min (83 empty bands) on 16 vCPUs.", "Together these used 3.0 vCPU-hours."]}}